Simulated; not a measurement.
{"formula": "Ba2PtInO6", "space_group": "Fm-3m", "property": "plasma frequency and Fermi velocity", "method": {"name": "r²SCAN", "program": "The DFT code and BoltzTraP2 26.3.1", "known_error": "In our tests on 28 metals, its plasma frequencies missed the measured ones by 13% in the median and were mostly too high, most of all in the magnets Fe and FeSn, at 1.7 and 2.6 times the measured."}, "notes": ["BoltzTraP2 interpolated the bands from 145 irreducible k-points. The sums over the Fermi surface are at 300 K, without spin–orbit coupling. The plasma frequency is Drude's, unscreened. All electrons are taken to have one mean free path λ, which isn't calculated. Correlations that make electrons heavier are left out.", "These are the figures of the magnetic order that is given, and can change much with that order.", "The remaining notes are on the crystal's structure and ground state.", "Without a U, r²SCAN can turn an insulating oxide or halide with moments into a metal.", "The magnetic orders were compared without spin–orbit coupling, which is strong on Pt, and can change which is lowest.", "r²SCAN can give a metal moments that are too large, or that the real one lacks, and can choose the wrong order."], "caution": "The crystal's structure or ground state is in some doubt; see the notes after the results.", "structure": {"cell": {"a": 8.239}, "sites": [["Ba", "8c", 0.25, 0.25, 0.25], ["Pt", "4a", 0, 0, 0], ["In", "4b", 0.5, 0.5, 0.5], ["O", "24e", 0.2414, 0, 0]], "relaxed_in": "r²SCAN", "starting_structure": "a calculated one from the Alexandria database"}, "values": {"plasma_frequency_eV": 1.49, "rms_fermi_velocity_1e5_m_per_s": 1.56, "resistivity_times_mean_free_path_1e-16_ohm_m2": 36.1, "spin_polarisation_of_current_percent": -100}, "ground_state": {"method": "r²SCAN", "program": "dft", "energy_above_hull_meV_per_atom": 8, "magnetic_order": "ferromagnetic"}, "notes_on_the_results": {"notes": ["The mean plasma frequency is 0.04 eV for the majority spin and 1.49 eV for the minority spin, which add in squares. In these sums the two spins have 0.00 and 0.49 states per eV and atom. With one relaxation time, the current's spin polarisation is 100%, in favour of the minority spin.", "The remaining notes are on the crystal's structure and ground state.", "The Pt ions lie on a symmetry axis and, by a rough count from the net moment, may have their d level partly filled. Uniform strains that split it led to no clearly lower state, but no run started from a Jahn–Teller distortion that alternates from ion to ion. So r²SCAN could have missed a gap that needs such a distortion, or an order of the orbitals or charges.", "Spin–orbit coupling takes the ground state's largest spin moment from 0.32 to 0.12 μB."]}, "run_times": {"this_property": ["r²SCAN single point with band energies, 5 runs (10 atoms, 1,024 k-points, spin-polarised): from 8 s (bands at 29 k-points) to 23 s (bands at 320 k-points) on 16 vCPUs (AMD EPYC), summing to 67 s.", "BoltzTraP2, band interpolation and Boltzmann transport, 3 runs (10 atoms, 6 bands): from 5 s (56 irreducible k-points) to 6 s (29 irreducible k-points) on 4 vCPUs (AMD EPYC), summing to 16 s.", "Together these used 19 vCPU-minutes."]}}